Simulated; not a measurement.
{"formula": "Li4DyY3S8", "space_group": "R-3m", "property": "relaxed structure and formation energy", "method": {"name": "r²SCAN", "program": "our DFT code", "known_error": "On compounds of trivalent lanthanides with 4f in the core in our tests, it missed measured volumes by 1.5% and five formation enthalpies by 0.1 eV per atom on average. Its competing phases and elements may have used any of our builds. Put on one zero, their energies agreed within 0.13 meV per atom in nine of ten, but about one magnetic run in fifty ended in another state."}, "notes": ["A learned potential took the relaxation's first steps, and DFT finished it. No distortion of lower symmetry was looked for, except any that an order of spins or orbitals brings, so the crystal may be unstable against one.", "The hull is built from a list of measured and predicted phases of these elements, in the same method. Most of those were relaxed by a learned potential and then loosely by DFT, which in a few left the potential's cell as it was.", "A label such as Li1 counts that element's sites, in the structure's order.", "The formation energy is relative to bcc Li, hcp Dy (taken without spin, though weak 5d moments would lower that metal by about 20 meV per atom in r²SCAN with 4f frozen), hcp Y (ferromagnetic in r²SCAN, unlike the real metal; the moments lower that metal by about 40 meV per Y atom) and orthorhombic S₈.", "Our list of phases has no other structure of this formula, so none was compared.", "Dy is calculated as trivalent, with its 4f electrons held in the core, so their moment and levels are left out. Its PAW file is pslibrary's, regenerated with an added f projector that was set by agreement with VASP.", "Holding 4f in the core leaves false steps in formation energy from one lanthanide to the next. The energy above the hull mostly cancels these steps. A frozen 4f shell overstates the lanthanides' contraction. In our r²SCAN tests against measured cells, insulators' volumes were typically 2% too large with Pr or Nd and 1 to 2% too small with Dy to Tm, against 0.5% too large with Y, La or Lu.", "The gap in r²SCAN is usually too narrow, but the 4f levels that are left out, above all Pr's and Tb's, can really lie inside a wide gap, and make the real one narrower still."], "caution": "Some of these results are doubtful; see the notes after them.", "structure": {"cell": {"a": 7.815, "c": 18.521}, "sites": [["Li", "3a", 0, 0, 0], ["Li", "9e", 0.5, 0, 0], ["Dy", "3b", 0, 0, 0.5], ["Y", "9d", 0.5, 0, 0.5], ["S", "6c", 0, 0, 0.2499], ["S", "18h", 0.1665, 0.8335, 0.5832]], "relaxed_in": "r²SCAN", "before_relaxation": {"source": "a calculated one from the Alexandria database", "space_group": "R-3m", "cell": {"a": 7.83, "c": 18.543}, "sites": [["Li", "3a", 0, 0, 0], ["Li", "9e", 0.5, 0, 0], ["Dy", "3b", 0, 0, 0.5], ["Y", "9d", 0.5, 0, 0.5], ["S", "6c", 0, 0, 0.2503], ["S", "18h", 0.1665, 0.8335, 0.5836]]}}, "values": {"formation_energy_eV_per_atom": -2.124, "energy_above_hull_meV_per_atom": 0, "band_gap_eV": 2.36, "density_g_per_cm3": 3.63, "volume_Å3_per_atom": 20.41, "magnetic_order_without_4f_moments": "none", "dimensions_of_bonding": 3, "is_polar": false, "nearest_neighbours_Å": {"Dy–S": 2.73, "Li–S": 2.73, "Y–S": 2.73}, "neighbours": {"Li1": "6 S at 2.74 Å [LiS₆ octahedron]", "Li2": "6 S at 2.73 Å [LiS₆ octahedron]", "Dy": "6 S at 2.73 Å [DyS₆ octahedron]", "Y": "6 S at 2.73 Å [YS₆ octahedron]", "S1": "3 Y at 2.73 Å and 3 Li at 2.73 Å", "S2": "1 Dy at 2.73 Å, 2 Y at 2.73 Å and 3 Li (2 at 2.73 and 1 at 2.74 Å)"}, "shortest_distances_of_other_pairs_Å": {"Li–Dy": 3.82, "Li–Y": 3.82, "Li–Li": 3.91, "Dy–Y": 3.91, "Y–Y": 3.91}, "lowest_mixture_of_other_formulas": [{"formula": "LiYS2", "space_group": "R-3m", "share_of_atoms": 0.75, "formation_energy_eV_per_atom": -2.123, "structure_is_from": "the Materials Project"}, {"formula": "LiDyS2", "space_group": "R-3m", "share_of_atoms": 0.25, "formation_energy_eV_per_atom": -2.126, "structure_is_from": "the Materials Project"}], "energy_above_that_mixture_meV_per_atom": 0}, "notes_on_the_results": {"notes": ["Through its 6 S, Li1 shares edges with 6 Li and 6 Y, and corners with 6 Dy. Through its 6 S, Li2 shares edges with 6 Li, 2 Dy and 4 Y, and corners with 6 Y. Through its 6 S, Dy shares edges with 6 Li and 6 Y, and corners with 6 Li. Through its 6 S, Y shares edges with 6 Li, 2 Dy and 4 Y, and corners with 6 Li.", "No moments survive from a start with parallel spins.", "Whether the band gap is direct is left open, since the calculated cell is nearly 4 copies of a smaller one, whose bands it folds together."]}, "run_times": {"relaxation_and_ground_state": ["The learned potential PET-OMat, first guess at the structure, which DFT may not use (16 atoms): 6 s on 4 vCPUs (Intel Xeon).", "Our DFT code, r²SCAN single point, 2 runs (16 atoms): 14 s (5×5×5 k-mesh) and 18 s (3×3×3 k-mesh, spin-polarised) on 4 vCPUs (Intel Xeon).", "Our DFT code, r²SCAN relaxation (16 atoms, 3×3×3 k-mesh, 6 steps): 12 s on 4 vCPUs (Intel Xeon).", "Our DFT code, r²SCAN single point with band energies, 4 runs (16 atoms, 3×3×3 k-mesh): from 11 s (bands at 15 k-points) to 14 s (bands at 11 k-points) on 4 vCPUs (Intel Xeon), summing to 51 s.", "Together these used 6.7 vCPU-minutes."]}}